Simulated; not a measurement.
{"formula": "MgSc2S4", "space_group": "Fd-3m", "property": "point defect", "of": {"defect": "interstitial Sc"}, "method": {"name": "HSE06 supercell at one k-point, with the atoms held where r²SCAN left them after a search in PBEsol, and corrected for its size", "program": "VASP 6.6.1, with our DFT code for the band gap and the permittivities, and pydefect 0.10.1 for the correction", "known_error": "This sort of defect wasn't checked systematically, but donors' levels deeper than 0.1 eV were 0.3 eV from measured ones on average, and anion vacancies' 0.5 eV."}, "notes": ["Where Sc has a partly filled d or f shell, its levels are less sure, since its structures and spins are r²SCAN's, and a hybrid too can misplace such a shell.", "Each charge's spin was chosen in PBEsol, at a k-point that splits degenerate levels, so a higher one may be the true one. Only its likeliest places were calculated, so a lower one may have been missed. Only the nearest neighbours are listed, so longer bonds may be left out.", "The remaining notes are on the crystal's structure and ground state.", "The gap in r²SCAN is typically 20 to 30% too narrow, by our tests."], "caution": "Some of these results are doubtful; see the notes after them.", "values": {"host_band_gap_eV": 2.63, "stable_charges": [3, 2, 1, 0], "further_charges_may_be_stable": true, "transition_levels": [{"charges": "+3/+2", "above_valence_band_eV": 1.87, "below_conduction_band_eV": 0.76}, {"charges": "+2/+1", "above_valence_band_eV": 2.41, "below_conduction_band_eV": 0.23}, {"charges": "+1/0", "above_valence_band_eV": null, "below_conduction_band_eV": null}]}, "structure": {"origin_choice": 2, "cell": {"a": 10.663}, "sites": [["Mg", "8a", 0.125, 0.125, 0.125], ["Sc", "16d", 0.5, 0.5, 0.5], ["S", "32e", 0.2577, 0.2577, 0.2577]], "relaxed_in": "r²SCAN", "starting_structure": "a measured one from the Crystallography Open Database"}, "ground_state": {"method": "r²SCAN", "program": "our DFT code", "energy_above_hull_meV_per_atom": 0, "magnetic_order": "none"}, "notes_on_the_results": {"notes": ["Charges from +3 to −1 were calculated, in a supercell of 56 atoms whose images lie 10.7 Å apart. There, at one mean-value k-point, away from Γ, VASP relaxed 18 defect structures with PBEsol, and then, with r²SCAN, the best at each charge that the defect held. A relaxation stops, often at its first step in the second functional, once it is predicted to gain under 4 meV more in the first or 8 meV in the second, and that gain is counted. One that runs out of steps may have up to 50 meV left. The size correction (after Kumagai and Oba) uses a static permittivity of 13.9.", "VASP then ran HSE06 on five of the defect's structures and on the perfect cell, with the atoms held. Those are the states that were stable in r²SCAN or might become so, and the hybrid hasn't tested any other charge. The valence-band top is the perfect cell's highest level, moved by r²SCAN's step from its k-point to the true top, and the gap of 2.6 eV is HSE06's by our DFT code.", "As the Fermi level rises through the gap, the defect's charge goes from +3 to +2, then +1, then 0. (+3/+2) lies 1.87 eV above the valence-band top and 0.76 eV below the conduction-band bottom. (+2/+1) lies 2.41 eV above the valence-band top and 0.23 eV below the conduction-band bottom. (+1/0) isn't settled: at a charge of 0, its electron might trap itself in so polar a crystal, and no distortion that would trap it was calculated. It isn't known whether the defect can turn negative.", "Counting from the valence-band top, the study from r²SCAN's energies, in the same gap, has (+3/+2) at 1.75 eV; (+2/+1) at 2.18 eV; (+1/0) at 2.41 eV. Not all of that study's levels are settled.", "At a charge of +3, it has 6 S at 2.47 to 2.83 Å and 1 Mg at 2.98 Å, and one Mg atom has moved 1.9 Å away from it. At a charge of +2, with one unpaired electron and 48% of the atoms' spin on one Sc, it has 6 S at 2.51 to 2.81 Å and 1 Mg at 2.94 Å, and one Mg atom has moved 1.9 Å away from it. At a charge of +1, it has 6 S at 2.52 to 2.79 Å and 1 Mg at 2.91 Å, and one Mg atom has moved 1.9 Å away from it.", "These further numbers aren't settled. By HSE06's own states, at +3, +2, +1, 0 and −1, (+1/0) lies 0.02 eV inside the conduction band.", "HSE06 often makes so wide a gap too narrow, by a few tenths of an eV or, in the widest, by over 2 eV, so levels may lie further from one edge or both than is given, and one just inside the true gap may be missed."]}, "run_times": {"this_property": ["Our DFT code, r²SCAN single point (14 atoms, 3×3×3 k-mesh): 5 s on 4 vCPUs (AMD EPYC).", "Our DFT code, HSE06 single point (14 atoms, 3×3×3 k-mesh): 14 s on 16 vCPUs (AMD EPYC).", "Our DFT code, r²SCAN single point with band energies (14 atoms, 4×4×4 k-mesh, bands at 4 k-points): 10 s on 4 vCPUs (AMD EPYC).", "Our DFT code, r²SCAN DFPT Γ-point phonons, permittivity and Born charges with their ground state (14 atoms, 4×4×4 k-mesh, further k-points of its own for the field's response): 40 s on 16 vCPUs (AMD EPYC).", "pydefect, finite-size charge corrections, 22 runs: 2 to 3 s each on 4 vCPUs (AMD EPYC), summing to 52 s.", "Its runs, timed or not, include those on the perfect crystal, and the semilocal search for the defect's structures."]}}